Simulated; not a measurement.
{"formula": "La3AuZn2", "space_group": "P4/mmm", "property": "relaxed structure and formation energy", "method": {"name": "r²SCAN", "program": "dft", "known_error": "On alloys and other crystals with few anions or none in our tests, it missed measured formation enthalpies by 0.05 eV per atom and volumes by 1.5% on average. Its competing phases and elements may have used any of our builds. Put on one zero, their energies agreed within 0.13 meV per atom in nine of ten, but about one magnetic run in fifty ended in another state."}, "notes": ["A learned potential took the relaxation's first steps, and DFT finished it. No distortion of lower symmetry was looked for, except any that an order of spins or orbitals brings, so the crystal may be unstable against one.", "The values with spin–orbit coupling rest on a further run, with no atom moved. All the others leave it out.", "The hull is built from a list of measured and predicted phases of these elements, in the same method. Most of those were relaxed by a learned potential and then loosely by DFT, which in a few left the potential's cell as it was.", "In our tests the cohesive energies of 22 transition metals missed by 0.4 eV per atom on average, and a compound carries its elements' errors in proportion.", "The states at the Fermi level are averaged over about 0.1 eV.", "A label such as La1 counts that element's sites, in the structure's order.", "The formation energy is relative to double hcp La, fcc Au and hcp Zn.", "Our list of phases has no other structure of this formula, so none was compared."], "values": {"formation_energy_eV_per_atom": -0.505, "energy_above_hull_meV_per_atom": 14, "cohesive_energy_eV_per_atom": 3.53, "band_gap_eV": 0.0, "states_at_fermi_level_per_eV_per_atom": 0.8, "unenhanced_sommerfeld_coefficient_mJ_per_K2_per_mol_of_atoms": 1.87, "density_g_per_cm3": 7.75, "volume_Å3_per_atom": 26.57, "magnetic_order": "none", "formation_energy_with_spin_orbit_eV_per_atom": -0.512, "band_gap_with_spin_orbit_eV": 0.0, "states_at_fermi_level_with_spin_orbit_per_eV_per_atom": 0.77, "dimensions_of_bonding": 3, "is_polar": false, "nearest_neighbours_Å": {"La–Zn": 3.22, "La–Au": 3.26}, "neighbours": {"La1": "8 Zn at 3.22 Å and 6 La (2 at 3.71 and 4 at 3.78 Å)", "La2": "4 Au at 3.26 Å, 4 Zn at 3.29 Å and 6 La (1 at 3.71, 1 at 3.74 and 4 at 3.78 Å)", "Au": "8 La at 3.26 Å [cube]", "Zn": "8 La (4 at 3.22 and 4 at 3.29 Å)"}, "shortest_distances_of_other_pairs_Å": {"Zn–Zn": 3.58, "Au–Au": 3.78, "Au–Zn": 3.79}, "lowest_mixture_of_other_formulas": [{"formula": "LaZn", "space_group": "Pm-3m", "share_of_atoms": 0.667, "formation_energy_eV_per_atom": -0.329, "structure_is_from": "the Materials Project"}, {"formula": "LaAu", "space_group": "Cmcm", "share_of_atoms": 0.333, "formation_energy_eV_per_atom": -0.9, "structure_is_from": "the Materials Project"}], "energy_above_that_mixture_meV_per_atom": 14}, "structure": {"cell": {"a": 3.78, "c": 11.157}, "sites": [["La", "1a", 0, 0, 0], ["La", "2g", 0, 0, 0.3324], ["Au", "1d", 0.5, 0.5, 0.5], ["Zn", "2h", 0.5, 0.5, 0.1605]], "relaxed_in": "r²SCAN", "before_relaxation": {"source": "a calculated one from the Alexandria database", "space_group": "P4/mmm", "cell": {"a": 3.794, "c": 11.155}, "sites": [["La", "1a", 0, 0, 0], ["La", "2g", 0, 0, 0.3316], ["Au", "1d", 0.5, 0.5, 0.5], ["Zn", "2h", 0.5, 0.5, 0.1598]]}}, "notes_on_the_results": {"notes": ["The relaxed crystal is itself among the listed phases, one from Alexandria.", "No lower state came from starting with parallel or opposed spins."]}, "run_times": {"relaxation_and_ground_state": ["The learned potential PET-MAD, first guess at the structure, which DFT may not use (6 atoms): 17 s on 4 vCPUs (AMD EPYC).", "r²SCAN single point, 13 runs: from 7 s (6 atoms, 196 k-points, light settings) to 37 s (12 atoms, 98 k-points, spin-polarised, light settings) on 4 vCPUs (AMD EPYC), summing to 3.9 min.", "r²SCAN relaxation (6 atoms, 256 k-points, 5 steps): 22 s on 4 vCPUs (AMD EPYC).", "r²SCAN single point with band energies (6 atoms, 288 k-points, bands at 149 k-points): 20 s on 4 vCPUs (AMD EPYC).", "r²SCAN single point with density of states (6 atoms, 128 k-points, 1,024-point k-mesh for the density of states): 17 s on 4 vCPUs (AMD EPYC).", "r²SCAN+SOC single point with density of states (6 atoms, 128 k-points, 1,024-point k-mesh for the density of states): 18 s on 16 vCPUs (AMD EPYC).", "Together these used 26 vCPU-minutes."]}}